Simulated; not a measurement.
{"formula": "Cs2Hg3Br8", "space_group": "C2/m", "property": "band gap", "method": {"name": "HSE06, without phonons or spin–orbit coupling, but for the values that name the coupling", "program": "dft", "known_error": "In our tests on 150 semiconductors to which it gave 1 to 4 eV, HSE06 missed the measured gap by 0.3 eV on average, and was up to about 1 eV too narrow in ionic ones."}, "notes": ["HSE06's band edges were sought on its k-mesh, at points where the ground state's bands lie at or near their edges, and where its own levels pointed to a narrower gap. So a place that symmetry doesn't fix is usually taken from those bands, and is only rough.", "The change that spin–orbit coupling makes to the gap is from HSE06 made self-consistent with it.", "In our tests on 16 gaps under 4 eV, HSE06 with the coupling was 0.2 eV narrower than measured on average, and it can be 1 eV narrower in an ionic crystal.", "Coordinates of k are in the reciprocal axes of the conventional cell."], "caution": "The crystal's structure or ground state is in some doubt; see the notes after the results.", "values": {"band_gap_eV": 3.62, "gap_type": "indirect", "valence_top_at": "near k = (0.07, 0.43, −0.16)", "conduction_bottom_at": "Γ", "least_direct_gap_eV": 3.74, "least_direct_gap_at": "Γ", "band_gap_with_spin_orbit_eV": 3.54, "least_direct_gap_with_spin_orbit_eV": 3.6}, "structure": {"cell": {"a": 16.16, "b": 10.952, "c": 6.028, "beta": 108.43}, "sites": [["Cs", "4i", 0.2672, 0, 0.9946], ["Hg", "2a", 0, 0, 0], ["Hg", "4h", 0, 0.3138, 0.5], ["Br", "4i", 0.1184, 0, 0.3788], ["Br", "4i", 0.4006, 0, 0.6124], ["Br", "8j", 0.1005, 0.2316, 0.8856]], "relaxed_in": "r²SCAN+rVV10", "starting_structure": "a calculated one from the Alexandria database"}, "ground_state": {"method": "r²SCAN+rVV10", "program": "dft", "energy_above_hull_meV_per_atom": 43, "band_gap_eV": 2.86, "band_gap_with_spin_orbit_eV": 2.81, "magnetic_order": "none"}, "notes_on_the_results": {"notes": ["At their nearest, the two edges' k-points lie 0.30 Å⁻¹ apart.", "The remaining notes are on the crystal's structure and ground state.", "The crystal's relaxation moved far from the starting structure.", "Another structure of this formula, one built by analogy with a form of Cs₂Hg₃I₈, in space group Cm, lies 13 meV per atom below the crystal."]}, "run_times": {"this_property": ["HSE06 single point with band energies (13 atoms, 30 k-points, bands at 5 k-points): 28 s on 32 vCPUs (Intel Xeon).", "HSE06 single point with band energies (13 atoms, 9 k-points, bands at 1 k-point): 10 s on 16 vCPUs (AMD EPYC).", "HSE06+SOC single point with band energies (13 atoms, 9 k-points, bands at 1 k-point): 46 s on 32 vCPUs (Intel Xeon).", "Together these used 42 vCPU-minutes."]}}